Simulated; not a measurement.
{"formula": "Rh3IrPt4", "space_group": "C2/m", "property": "orbital make-up of the electronic states", "method": {"name": "r²SCAN, with Löwdin's projections of the states", "program": "our DFT code", "known_error": "In our tests on 61 crystals, our DFT code and VASP agreed within 0.05 eV on a centre and 1 point on a share nine times in ten, but another choice of orbitals often changes a share by 10 to 60% of itself, and typically moves a centre by 0.1 eV, or by 0.3 for an early metal's d and 0.7 for a metal's p."}, "notes": ["Our DFT code projects the states on free atoms' orbitals, made orthogonal by Löwdin's method, and our own script averages over energy, so counts and shares are approximate.", "A shell's centre is the mean energy of the middle 80% of its filled states, over all its element's atoms, and its marks are the means around their 10% and 90% points. Its count includes its share of the bonds, so a formally empty shell has one too.", "Energies are from the Fermi level, and states are counted down to −12 eV. A shell may have gaps between its marks, so its centre is a mean and needn't be a level. Weight in a distant band can pull a mark far out, and the centre too.", "Densities of states are of both spins, and are converged to about 5%, except beside narrow peaks and in dips. Those at the Fermi level are averaged over about 0.1 eV, so beside a steep edge they take in its tail.", "The rest of the states lies in shells that aren't named, such as most elements' outer s, or in no orbital, as between the atoms. Most metals' empty p shells aren't projected on, so their neighbours' counts and shares take in part of that weight.", "These states are calculated without spin–orbit coupling, which would split Ir 5d and Pt 5d."], "values": {"filled_shells": {"Rh 4d": {"electrons_per_atom": 8.2, "centre_eV": -2.84, "lower_mark_eV": -5.7, "upper_mark_eV": -0.5}, "Ir 5d": {"electrons_per_atom": 7.8, "centre_eV": -3.42, "lower_mark_eV": -6.4, "upper_mark_eV": -0.7}, "Pt 5d": {"electrons_per_atom": 8.9, "centre_eV": -3.9, "lower_mark_eV": -6.4, "upper_mark_eV": -0.9}}, "states_at_the_fermi_level_per_eV_per_atom": 1.51, "mean_states_per_eV_per_atom_in_ranges_from_the_fermi_level": {"−1.5 to 0 eV": 1.22, "−0.3 to 0 eV": 1.42, "0 to 0.3 eV": 1.59, "0 to 1.5 eV": 0.83}, "shares_at_the_fermi_level_percent": {"Pt 5d": 44, "Rh 4d": 42, "Ir 5d": 11, "the rest": 4}, "states_at_the_fermi_level_per_eV_per_atom_of_its_element": {"Rh 4d": 1.67, "Ir 5d": 1.31, "Pt 5d": 1.32}}, "structure": {"cell": {"a": 17.903, "b": 2.746, "c": 4.76, "beta": 95.09}, "sites": [["Rh", "2a", 0, 0, 0], ["Rh", "4i", 0.2507, 0, 0.75], ["Ir", "2d", 0, 0.5, 0.5], ["Pt", "4i", 0.1247, 0, 0.3753], ["Pt", "4i", 0.3745, 0, 0.1256]], "relaxed_in": "r²SCAN", "starting_structure": "a calculated one from the Alexandria database"}, "ground_state": {"method": "r²SCAN", "program": "our DFT code", "energy_above_hull_meV_per_atom": 57, "magnetic_order": "none"}, "notes_on_the_results": {"notes": ["Within 1.5 eV of the Fermi level the density of states, per eV and atom and averaged over about 0.1 eV, is highest (1.60) at +0.15 eV. Within 1.5 eV of the Fermi level it is lowest (0.25) at +1.45 eV."]}, "run_times": {"this_property": ["Our DFT code, r²SCAN single point with density of states (8 atoms, 1,352 k-points, 8,064-point k-mesh for the density of states): 1.9 min on 16 vCPUs (Intel Xeon)."]}}